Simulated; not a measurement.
{"formula": "SrPtIrO6", "space_group": "P312", "property": "magnetocrystalline anisotropy and orbital moments", "method": {"name": "r²SCAN with spin–orbit coupling, in the projected form, by second variation", "program": "dft", "known_error": "Our tests hardly cover such a crystal, and so don't give its error. r²SCAN has no unique form for spins that can tilt. On 60 random magnets with small cells, in the DFT code but with older PAW data and coarser k-meshes, the spin–orbit part in its multicollinear form, which we trust less, differed from the projected form's by a median of 21%, and had the other sign for 6. In the projected form, second variation came within 10% of self-consistent runs for 56 of the 58 of those that had both."}, "notes": ["With so heavy an element, second variation can be a third off a self-consistent result.", "With 4d and 5d ions we have set three insulators against measurements, whose sizes are uncertain by a factor of two or three. For SrRu₂O₆ and NaOsO₃ r²SCAN gave the measured easy axis, but a smaller size, by up to about five times, or fifteen with canting left out. For (NH₄)₂ReF₆, with rubidium standing in for its ammonium, it gave about twice the size that a powder's susceptibility suggests, and the other sign.", "The anisotropy is for 0 K, and includes the dipolar energy. We haven't tested the orbital moments against measurements.", "The remaining notes are on the crystal's structure and ground state.", "The magnetic orders were compared without spin–orbit coupling, which is strong on Ir, and can change which is lowest.", "r²SCAN can choose the wrong magnetic order, or give one to a crystal that really has none."], "caution": "Some of these results are doubtful; see the notes after them.", "structure": {"cell": {"a": 5.242, "c": 5.329}, "sites": [["Sr", "1a", 0, 0, 0], ["Pt", "1d", "1/3", "2/3", 0.5], ["Ir", "1f", "2/3", "1/3", 0.5], ["O", "6l", 0.3734, 0.0083, 0.6988]], "relaxed_in": "r²SCAN", "starting_structure": "a calculated one from the Alexandria database"}, "values": {"anisotropy_constant_MJ_per_m3": 35.1, "anisotropy_energy_meV_per_magnetic_atom": 28, "easy_axis": "c", "direction_is_clear_of_the_known_error": null, "orbital_moments_μB": {"spins along c": {"Pt": 0.033, "Ir": 0.02, "O": 0.021}, "spins along [1 −1 0]": {"Pt": 0.045, "Ir": 0.056, "O": 0.02}}}, "ground_state": {"method": "r²SCAN", "program": "dft", "energy_above_hull_meV_per_atom": 0, "magnetic_order": "antiferromagnetic"}, "notes_on_the_results": {"notes": ["Its anisotropy is larger than any that has been measured without f electrons, so it is probably much too high.", "In the calculated order, spins are parallel out to 5.24 Å, and opposed in all of the Ir–Ir pairs at 5.33 Å and in all at 7.48 Å. The real crystal's pattern can be another.", "These values may be far off, even in sign, since it is an insulator whose Ir has a d orbital of the minority spin that is 57% full.", "Spin–orbit coupling is added to the collinear state by second variation. In r²SCAN the spin moments within atomic spheres are Pt ±0.14, Ir ±1.02, O ±0.20 μB. Without spin–orbit coupling, and on a rough k-mesh, the gap is about 0.6 eV.", "The easy axis comes out as c. Spins at right angles to it, along [1 −1 0], cost 27.82 meV per magnetic atom more, so K = 35.15 MJ/m³, to within about 0.17 from the k-points and their smearing.", "In meV per magnetic atom, the energy along [1 −1 0] less that along c is made of +27.85 from spin–orbit coupling in second variation and −0.03 from the dipolar fields between the atoms (without a sample's shape). Half the change in each element's spin–orbit energy is Sr +0.05, Pt +1.35, Ir +22.43, O +0.28. That splits what two elements cause together equally between them, and would add up to the first part if second order were exact.", "Orbital moments are means over a site's atoms, projected on orthogonalised (Löwdin) atomic orbitals, in second variation, and positive where parallel to the atom's spin.", "The dipolar part is summed over the spin density of the run without spin–orbit coupling. It leaves out each atom's field on itself, taking an atom to be all the points that lie nearest to it.", "In its projected form, r²SCAN sees the spin density only along the direction that is being tested, so a tilt of the spins away from that direction has no exchange field.", "The finest k-mesh has 600 points, with a smearing of 0.05 eV. The directions are compared by their free energies at that smearing. The PAW data and the cutoff, of 627 eV, are the defaults of the DFT code.", "The remaining notes are on the crystal's structure and ground state.", "Without a U, the gap in r²SCAN of a compound with moments on an open d shell can be several times too narrow."]}, "run_times": {"this_property": ["r²SCAN single point (18 atoms, 75 k-points, spin-polarised): 30 s on 4 vCPUs (Intel Xeon).", "NumPy and SciPy, dipolar sum over the spin density: 16 s on 4 vCPUs (Intel Xeon).", "r²SCAN single point with force-theorem magnetic anisotropy, continued from the converged state (18 atoms, 75 k-points, 600-point k-mesh for the non-self-consistent bands, spin-polarised): 3.8 min on 4 vCPUs (Intel Xeon).", "Together these used 18 vCPU-minutes."]}}